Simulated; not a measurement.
{"formula": "Bi3GaS6", "space_group": "Cmc2_1", "property": "doping limits", "method": {"name": "r²SCAN+rVV10 supercells of the charged native defects, at one k-point, corrected for their size, and set against HSE06's band edges", "program": "VASP 6.6.1, with our DFT code for the band edges and the permittivity, and pydefect 0.10.1 for the correction", "known_error": "Where two crystals' limits differed by 0.75 eV or more, the one with the lower value had reached the higher measured carrier density in 26 of 26 p-type pairs, mostly against three oxides, and 36 of 47 n-type ones, and in wide gaps the limits can be too hopeful by 0.7 eV or more."}, "notes": ["The limits are from vacancies of Bi, Ga and S; interstitial Bi, Ga and S; the antisites S on Ga, S on Bi, Ga on S, Bi on Ga, Ga on Bi and Bi on S. Of the sites of S, only three were calculated. Net charges are in brackets, with any spin. With its electrons paired, each is taken at its usual charges, or, if it has none, at growing charges of both signs, up to one that is too great for it, and beyond 4 only as far as its ions' full charges lead. Unpaired electrons are tried where one of those states has a level for them. A listed state needn't be the defect's stable one anywhere in the gap, and at a high charge may include carriers that the host traps beside it. The supercell has 60 atoms, and its images lie 10.9 Å apart. There, at one mean-value k-point, away from Γ, VASP relaxed 78 defect structures with PBEsol, and then, with r²SCAN+rVV10, each defect's best at each charge that it held. A relaxation stops, often at its first step in the second functional, once it is predicted to gain under 4 meV more in the first or 8 meV in the second, and that gain is counted. One that runs out of steps may have up to 50 meV left. The size correction (after Kumagai and Oba) uses a static permittivity of 40 to 90 by axis.", "A limit is the Fermi level at which the first of these native defects costs nothing, and says nothing of whether a dopant dissolves or is shallow.", "The remaining notes are on the crystal's structure and ground state.", "Without spin–orbit coupling, the gap in r²SCAN+rVV10 of a compound of Pb, Bi or Po can be far wider than the real one, as it is in PbTe and Bi₂Te₃.", "With spin–orbit coupling a gap in r²SCAN+rVV10 is usually too narrow, so it needn't be nearer the real one than the gap without."], "values": {"host_band_gap_eV": 2.14, "p_type_limit_above_valence_band_eV": 0.79, "n_type_limit_below_conduction_band_eV": 0.49, "growth_for_these_limits": "the best for each doping"}, "structure": {"cell": {"a": 10.984, "b": 13.597, "c": 6.538}, "sites": [["Bi", "4a", 0, 0.1019, 0], ["Bi", "8b", 0.1861, 0.3959, 0.0706], ["Ga", "4a", 0, 0.3022, 0.6146], ["S", "4a", 0, 0.2798, 0.2744], ["S", "4a", 0, 0.4553, 0.7572], ["S", "8b", 0.1608, 0.028, 0.2877], ["S", "8b", 0.1639, 0.2353, 0.7826]], "relaxed_in": "r²SCAN+rVV10", "starting_structure": "a calculated one from the Alexandria database"}, "ground_state": {"method": "r²SCAN+rVV10", "program": "our DFT code", "energy_above_hull_meV_per_atom": 34, "magnetic_order": "none"}, "notes_on_the_results": {"notes": ["Aligned by the mean electrostatic potential, HSE06's valence-band top lies 0.29 eV below r²SCAN+rVV10's, and its conduction-band bottom 0.14 eV above r²SCAN+rVV10's, whose gap is 1.71 eV with the supercell's settings. These values leave out spin–orbit coupling, which narrows the ground state's gap by 0.51 eV. The chemical potentials are bounded by the crystal's competing phases, calculated in our DFT code with r²SCAN+rVV10 at 0 K. Any lower form of its own formula is ignored. These energies put the crystal 34 meV per atom above its competing phases of other formulas, so it is taken as level with them, which narrows the chemical potentials' range or fixes them.", "p-type limit: 0.79 eV, counted from the valence-band top into the gap. With the Fermi level there, the S vacancy (2+) costs nothing. This is with chemical potentials, counted from the elements at 0 K, of −1.13 eV for Bi, −2.04 eV for Ga and 0.00 eV for S, in equilibrium with elemental S, solid Bi₂S₃ from the Materials Project and solid Ga₂S₃ from the Materials Project.", "In that growth, with the Fermi level at the valence-band top, the formation energies, in the order in which the donors would pin it, are −1.58 eV for the S vacancy (2+), −2.23 eV for interstitial Ga (3+), −3.09 eV for Ga on S (5+), −2.96 eV for interstitial Bi (5+), −1.73 eV for interstitial Bi (3+), −1.08 eV for S on Ga (3+), −1.36 eV for Ga on S (4+, spin 1/2), −1.15 eV for interstitial Bi (4+, spin 1/2), −0.67 eV for Ga on S (3+), −0.25 eV for interstitial Ga (2+, spin 1/2), −0.11 eV for S on Ga (2+, spin 1/2), −0.05 eV for Bi on Ga (2+), 0.07 eV for S on Bi (+), 0.24 eV for interstitial Bi (2+, spin 1/2), 0.32 eV for S on Ga (+), 0.80 eV for Ga on S (2+, spin 1/2), 0.54 eV for Bi on Ga (+, spin 1/2), 0.69 eV for interstitial Ga (+) and 2.10 eV for Ga on S (+). Where a defect costs more at a greater charge, by these energies it never takes that charge with the Fermi level in the gap. Around the S vacancy (2+), its 4 nearest Bi (at first 2.71 to 2.86 Å away) move about 0.3 Å outwards.", "n-type limit: 0.49 eV, counted from the conduction-band bottom into the gap. With the Fermi level there, the Bi vacancy (3−) costs nothing. This is with chemical potentials, counted from the elements at 0 K, of −0.57 eV for Bi, −1.47 eV for Ga and −0.38 eV for S, in equilibrium with solid Bi₂S₃ from the Materials Project, solid Ga₂S₃ from the Materials Project and solid BiGa₂S₄ from the Materials Project.", "In that growth, with the Fermi level at the conduction-band bottom, the formation energies, in the order in which the acceptors would pin it, are −1.47 eV for the Bi vacancy (3−), −1.00 eV for the Ga vacancy (3−), 0.11 eV for the Bi vacancy (2−, spin 1/2), 0.11 eV for interstitial S (2−), 0.32 eV for the S vacancy (2−), 0.36 eV for Ga on Bi (2−), 0.37 eV for the Ga vacancy (2−, spin 1/2), 2.29 eV for Ga on S (3−), 0.81 eV for Ga on Bi (−, spin 1/2), 1.02 eV for the S vacancy (−, spin 1/2), 1.44 eV for interstitial S (−, spin 1/2), 2.92 eV for Ga on S (2−, spin 1/2), 1.86 eV for Bi on S (−) and 2.78 eV for Ga on S (−). Where a defect costs more at a greater charge, by these energies it never takes that charge with the Fermi level in the gap. Around the Bi vacancy (3−), its 7 nearest S (at first 2.71 to 3.12 Å away) move by up to 0.1 Å outwards and 0.2 Å inwards.", "A hole or an electron in a wide orbital that is made of a band's own states is taken to move with that band's edge from r²SCAN to HSE06. The formation energies above include that change, which is 0.14 eV for interstitial Bi (4+, spin 1/2) and 0.14 eV for interstitial Bi (2+, spin 1/2)."]}, "run_times": {"this_property": ["Our DFT code, r²SCAN single point, 2 runs (20 atoms): 16 s (24 k-points) and 53 s (90 k-points) on 4 vCPUs (AMD EPYC).", "Our DFT code, r²SCAN single point with band energies, 2 runs (20 atoms, 24 k-points): 20 s (bands at 36 k-points) and 21 s (bands at 50 k-points) on 16 vCPUs (AMD EPYC).", "Our DFT code, r²SCAN single point with band energies (20 atoms, 24 k-points, bands at 7 k-points): 23 s on 4 vCPUs (AMD EPYC).", "Our DFT code, HSE06 single point with band energies (20 atoms, 36 k-points, bands at 6 k-points): 2.6 min on 32 vCPUs (Intel Xeon).", "Our DFT code, r²SCAN single point with band energies (20 atoms, 54 k-points, bands at 4 k-points): 37 s on 4 vCPUs (Intel Xeon).", "Our DFT code, r²SCAN DFPT Γ-point phonons, permittivity and Born charges with their ground state (20 atoms, 36 k-points, further k-points of its own for the field's response): 2.5 min on 16 vCPUs (Intel Xeon).", "Our DFT code, r²SCAN DFPT Γ-point phonons with their ground state (20 atoms, 120 k-points): 8.0 min on 16 vCPUs (Intel Xeon).", "pydefect, finite-size charge corrections, 111 runs: 2 to 5 s each on 4 vCPUs, summing to 4.6 min.", "Its runs, timed or not, include those on the perfect crystal, and any on an element, but not those behind its hull of competing phases."]}}